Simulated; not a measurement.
{"formula": "Ca2MnRh4Sb3", "space_group": "P-4m2", "property": "relaxed structure and formation energy", "method": {"name": "r²SCAN", "program": "dft", "known_error": "On magnetic metals in our tests, it missed measured formation enthalpies by 0.08 eV per atom and volumes by 2% on average. Its competing phases and elements may have used any of our builds. Put on one zero, their energies agreed within 0.13 meV per atom in nine of ten, but about one magnetic run in fifty ended in another state."}, "notes": ["A learned potential took the relaxation's first steps, and DFT finished it. No distortion of lower symmetry was looked for, except any that an order of spins or orbitals brings, so the crystal may be unstable against one.", "The values with spin–orbit coupling rest on a further run, with no atom moved and the spins started along c. All the others leave it out.", "The hull is built from a list of measured and predicted phases of these elements, in the same method. Most of those were relaxed by a learned potential and then loosely by DFT, which in a few left the potential's cell as it was.", "In our tests the cohesive energies of 22 transition metals missed by 0.4 eV per atom on average, and a compound carries its elements' errors in proportion.", "The states at the Fermi level are averaged over about 0.1 eV.", "A label such as Rh1 counts that element's sites, in the structure's order.", "Our list of phases has no other structure of this formula, so none was compared.", "r²SCAN can give a metal moments that are too large, or that the real one lacks, and can choose the wrong order."], "structure": {"cell": {"a": 4.319, "c": 10.887}, "sites": [["Ca", "2g", 0, 0.5, 0.2465], ["Mn", "1a", 0, 0, 0], ["Rh", "1c", 0.5, 0.5, 0.5], ["Rh", "1d", 0, 0, 0.5], ["Rh", "2g", 0, 0.5, 0.87], ["Sb", "1b", 0.5, 0.5, 0], ["Sb", "2g", 0, 0.5, 0.6358]], "relaxed_in": "r²SCAN", "before_relaxation": {"source": "a calculated one from the Alexandria database", "space_group": "P-4m2", "cell": {"a": 4.28, "c": 11.244}, "sites": [["Ca", "2g", 0, 0.5, 0.2436], ["Mn", "1a", 0, 0, 0], ["Rh", "1c", 0.5, 0.5, 0.5], ["Rh", "1d", 0, 0, 0.5], ["Rh", "2g", 0, 0.5, 0.8651], ["Sb", "1b", 0.5, 0.5, 0], ["Sb", "2g", 0, 0.5, 0.6355]]}}, "values": {"formation_energy_eV_per_atom": -0.743, "energy_above_hull_meV_per_atom": 39, "cohesive_energy_eV_per_atom": 4.42, "band_gap_eV": 0.0, "states_at_fermi_level_per_eV_per_atom": 0.5, "unenhanced_sommerfeld_coefficient_mJ_per_K2_per_mol_of_atoms": 1.17, "density_g_per_cm3": 7.46, "volume_Å3_per_atom": 20.31, "magnetic_order": "antiferromagnetic", "kind_of_order_is_decided_in_this_method": true, "net_moment_μB_per_formula_unit": 0.0, "formation_energy_with_spin_orbit_eV_per_atom": -0.738, "band_gap_with_spin_orbit_eV": 0.0, "states_at_fermi_level_with_spin_orbit_per_eV_per_atom": 0.5, "dimensions_of_bonding": 3, "is_polar": false, "nearest_neighbours_Å": {"Rh–Sb": 2.55, "Mn–Rh": 2.58, "Ca–Rh": 3.31}, "neighbours": {"Ca": "8 Rh (4 at 3.31 and 4 at 3.50 Å), 6 Sb (4 at 3.31 and 2 at 3.44 Å) and 2 Mn at 3.44 Å", "Mn": "4 Rh at 2.58 Å, 4 Sb at 3.05 Å and 4 Ca at 3.44 Å [distorted cuboctahedron]", "Rh1 and Rh2": "4 Sb at 2.62 Å, 4 Rh at 3.05 Å and 4 Ca at 3.50 Å", "Rh3": "3 Sb (1 at 2.55 and 2 at 2.58 Å), 2 Mn at 2.58 Å and 4 Ca at 3.31 Å", "Sb1": "4 Rh at 2.58 Å, 4 Mn at 3.05 Å and 4 Ca at 3.44 Å [distorted cuboctahedron]", "Sb2": "5 Rh (1 at 2.55 and 4 at 2.62 Å) and 4 Ca at 3.31 Å"}, "lowest_mixture_of_other_formulas": [{"formula": "Ca4Rh7Sb6", "space_group": "Im-3m", "share_of_atoms": 0.658, "formation_energy_eV_per_atom": -0.829, "structure_is_from": "Alexandria"}, {"formula": "Mn3Rh4Sb", "space_group": "I4/mmm", "share_of_atoms": 0.258, "formation_energy_eV_per_atom": -0.53, "structure_is_by_analogy": true}, {"formula": "Ca14MnSb11", "space_group": "I4_1/acd", "share_of_atoms": 0.084, "formation_energy_eV_per_atom": -1.186, "structure_is_from": "the Materials Project"}], "energy_above_that_mixture_meV_per_atom": 39}, "notes_on_the_results": {"notes": ["The formation energy is relative to fcc Ca, antiferromagnetic δ-Mn (lower in r²SCAN than its usual form), fcc Rh and rhombohedral Sb."]}, "run_times": {"relaxation_and_ground_state": ["The learned potential PET-OMat, first guess at the structure, which DFT may not use (10 atoms): 9 s on 4 vCPUs (Intel Xeon).", "r²SCAN single point, 5 runs (10 atoms, spin-polarised): from 20 s (50 k-points) to 35 s (256 k-points, light settings) on 4 vCPUs (AMD EPYC), summing to 2.2 min.", "r²SCAN single point, 8 runs (spin-polarised): from 18 s (20 atoms, 96 k-points, light settings) to 42 s (20 atoms, 243 k-points) on 16 vCPUs (AMD EPYC), summing to 3.5 min.", "r²SCAN relaxation, 2 runs (spin-polarised): 19 s (10 atoms, 196 k-points, 5 steps) and 56 s (20 atoms, 100 k-points, 6 steps) on 16 vCPUs (AMD EPYC).", "r²SCAN single point with band energies (20 atoms, 243 k-points, bands at 60 k-points, spin-polarised): 72 s on 16 vCPUs (AMD EPYC).", "r²SCAN single point with density of states (20 atoms, 75 k-points, 600-point k-mesh for the density of states, spin-polarised): 54 s on 16 vCPUs (AMD EPYC).", "r²SCAN+SOC single point with density of states (20 atoms, 75 k-points, 600-point k-mesh for the density of states): 1.8 min on 16 vCPUs (AMD EPYC).", "Together these used 2.5 vCPU-hours."]}}